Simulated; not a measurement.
{"formula": "VO2", "space_group": "C2/c", "property": "dielectric response", "method": {"name": "r²SCAN+U (U = 1 eV on V) finite displacements for the vibrations and the Born charges, by forces and Berry phases, and HSE06 perturbation theory for the electronic permittivity, at 0 K, in its magnetic order", "program": "dft", "known_error": "In our tests of this method on magnetic insulators in which HSE06 gave a value, most of them with a U, the electronic permittivity was typically 5% from the measured one (12 crystals, whose mean errors reached 10%), and the static one typically 7% (15, many measured at room temperature, whose mean errors reached 21%)."}, "notes": ["Perturbation theory here doesn't take r²SCAN with spin, so the electronic permittivity is HSE06's, on the same structure.", "The indices and the reflectance, at normal incidence, hold well below the gap and above the vibrations, and the polarisability is by Clausius and Mossotti's relation. A single permittivity is a mean over directions, and the single index and the reflectance follow from the mean electronic permittivity. The principal indices are listed lowest first, and the birefringence is their spread.", "Tensors have x along a and y in the plane of a and b, and a Born tensor is that of the atom at its site's listed position, with a row for each direction of the field. An element's sites are numbered in the structure's order.", "The listed frequencies are harmonic, at Γ and transverse, with each degenerate set given once. Stability away from Γ wasn't calculated.", "The remaining notes are on the crystal's structure and ground state.", "r²SCAN+U can choose the wrong magnetic order, or give one to a crystal that really has none.", "A U can give moments to a compound with one d electron that really has none, as it does the metal SrVO₃, and VO₂, whose ions really pair."], "caution": "Some of these results are doubtful; see the notes after them.", "values": {"static_permittivity": 30.0, "electronic_permittivity": 5.55, "ionic_permittivity": 24.5, "refractive_index": 2.36, "principal_refractive_indices": [2.297, 2.383, 2.386], "birefringence": 0.09, "reflectance_below_the_gap": 0.163, "electronic_polarisability_Å3_per_formula_unit": 4.88, "static_permittivity_tensor": [[16.2, 0, 1.9], [0, 29.3, 0], [1.9, 0, 44.5]], "electronic_permittivity_tensor": [[5.53, 0, 0.21], [0, 5.68, 0], [0.21, 0, 5.44]], "born_charges_e": [{"site": "V1", "mean": 6.02, "tensor": [[4.73, 0, 0.83], [0, 5.62, 0], [2.9, 0, 7.71]]}, {"site": "V2", "mean": 4.51, "tensor": [[5.08, -0.27, -0.1], [-0.97, 4.93, 0.3], [-0.84, 0.48, 3.5]]}, {"site": "O1", "mean": -2.48, "tensor": [[-2.89, 0.93, 0.11], [0.27, -2.17, -1.54], [0.07, -1.3, -2.4]]}, {"site": "O2", "mean": -2.32, "tensor": [[-2.58, -1.42, 0.73], [-1.38, -2.47, 1.26], [0.43, 1.24, -1.9]]}, {"site": "O3", "mean": -2.71, "tensor": [[-1.97, -0.02, -1.16], [-0.08, -3.1, -0.16], [-1.12, -0.16, -3.07]]}], "infrared_active_frequencies_cm-1": [125, 130, 178, 196, 212, 225, 262, 263, 286, 310, 319, 358, 377, 407, 443, 460, 524, 562, 565, 581, 622, 692, 758, 806], "permittivity_that_each_adds": [5.3, 0.11, 0.75, 4.29, 4.83, 0.01, 0.47, 0.74, 1.47, 0.0, 0.61, 0.62, 0.17, 0.49, 1.21, 0.77, 0.56, 0.17, 0.87, 0.05, 0.61, 0.08, 0.15, 0.1], "other_optical_frequencies_cm-1": [111, 148, 169, 216, 219, 247, 270, 299, 317, 333, 335, 350, 367, 412, 417, 431, 458, 494, 502, 538, 563, 572, 574, 661, 688, 793, 798], "highest_polar_longitudinal_frequency_cm-1": 875}, "measured": ["Measured on VO2 (P21/c): electronic permittivity 9.7.", "Measured on VO2 (P21/c): electronic permittivity 12 (295 K, infrared micro-transmission).", "Measured on VO2 (low-temperature phase, P21/c): highest zone-centre phonon 710 cm⁻¹ (infrared-active, E perpendicular to a_m, infrared spectroscopy).", "Measured on VO2 (P21/c): refractive index 2.76 (at 3400 nm).", "Measured on VO2 (P21/c): refractive index 2.51 (at 630 nm).", "Measured on VO2 (monoclinic, P21/c): static permittivity 30 (low-temperature insulating phase, approximate)."], "structure": {"cell": {"a": 5.517, "b": 8.229, "c": 8.998, "beta": 94.74}, "sites": [["V", "4e", 0, 0.2476, 0.25], ["V", "8f", 0.2442, 0.0624, 0.485], ["O", "8f", 0.0698, 0.0801, 0.1107], ["O", "8f", 0.0889, 0.4232, 0.1098], ["O", "8f", 0.2085, 0.2397, 0.6355]], "relaxed_in": "r²SCAN+U (U = 1 eV on V)", "starting_structure": "a calculated one from the Alexandria database"}, "ground_state": {"method": "r²SCAN+U", "program": "dft", "energy_above_hull_meV_per_atom": 66, "magnetic_order": "ferromagnetic"}, "notes_on_the_results": {"notes": ["Of the 24.5 that the ions add to the mean permittivity, 5.30 comes from the vibration at 125 cm⁻¹ (kinetic energy 51% V and 49% O), 4.83 from that at 212 cm⁻¹ (72% O and 28% V) and 4.29 from that at 196 cm⁻¹ (54% O and 46% V). The polar vibrations' mean frequency, weighted by what each adds and taken over inverse squares, is 193 cm⁻¹.", "The lowest optical vibration's kinetic energy is 93% V, and the highest one's 84% O and 16% V.", "Where the gap without exact exchange is narrow or closed, as it is here, HSE06's electronic permittivity can be far off.", "The structure's symmetry forbids piezoelectricity.", "For comparison, the crystal was relaxed again and calculated wholly in PBEsol, with a U of 2.4 eV on V. Its volume there is 0.6% smaller. Its gap on the k-mesh is then 0.72 eV. That gives a mean electronic permittivity of 8.06 and a static one of 30.3, with the lowest vibration at 113 cm⁻¹. That relaxation, and any run in PBEsol with phonons or Berry phases, count in this record's times, but not in its values.", "The remaining notes are on the crystal's structure and ground state.", "The crystal's relaxation began in space group P1 with 18 atoms in the primitive cell, and ended within 0.03 Å of the higher symmetry of space group C2/c.", "The crystal lies 66 meV per atom above another structure of this formula, one from our own calculations in space group P2_1/c.", "Another structure of this formula, a measured one (COD 3000344) in space group P2_1/c, lies 57 meV per atom below the crystal."]}, "run_times": {"this_property": ["r²SCAN+U finite-difference Γ-point phonons with their ground state (18 atoms, 180 k-points, spin-polarised): 17 min on 16 vCPUs (Intel Xeon).", "r²SCAN+U single point with Berry-phase polarisation, 29 runs (18 atoms, 320 k-points, spin-polarised): 23 s to 2.2 min each on 16 vCPUs, summing to 33 min.", "HSE06 single point (18 atoms, 45 k-points, spin-polarised): 2.4 min on 16 vCPUs (AMD EPYC).", "HSE06 DFPT permittivity and Born charges with their ground state (18 atoms, 45 k-points, further k-points of its own for the field's response, spin-polarised): 3.7 min on 32 vCPUs (AMD EPYC).", "PBEsol+U single point, 4 runs (18 atoms, spin-polarised): from 4 s (32 k-points, light settings) to 9 s (48 k-points) on 4 vCPUs (AMD EPYC), summing to 24 s.", "PBEsol+U single point, 2 runs (18 atoms, spin-polarised): 7 s (180 k-points) and 24 s (240 k-points) on 16 vCPUs.", "PBEsol+U search for the lowest filling of the orbitals, 2 runs (18 atoms, 18 k-points, spin-polarised, light settings): 3 to 24 s each on 4 vCPUs (AMD EPYC).", "PBEsol+U relaxation (18 atoms, 108 k-points, spin-polarised, 9 steps): 12 s on 16 vCPUs (AMD EPYC).", "PBEsol+U single point with band energies, 3 runs (18 atoms, 180 k-points, spin-polarised): from 13 s (bands at 33 k-points) to 15 s (bands at 42 k-points) on 16 vCPUs, summing to 43 s.", "PBEsol+U DFPT Γ-point phonons, permittivity and Born charges with their ground state (18 atoms, 180 k-points, further k-points of its own for the field's response, spin-polarised): 4.4 min on 16 vCPUs (Intel Xeon).", "Together these used 18 vCPU-hours."]}}